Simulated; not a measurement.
{"formula": "LiAgCo2F8", "space_group": "Cmmm", "property": "altermagnetism and spin splitting", "method": {"name": "r²SCAN+U (U = 2.3 eV on Co)", "program": "dft", "known_error": "Its classing of a given order agreed with a second analysis for all 137 antiferromagnets in our tests, so it is as sure as the calculated order and structure."}, "notes": ["The remaining notes are on the crystal's structure and ground state.", "In our tests on five chlorides and bromides, the gap in r²SCAN with a U was up to 1.5 eV too narrow. We have tested no fluoride, whose gap may be several eV too narrow.", "r²SCAN+U can choose the wrong magnetic order, or give one to a crystal that really has none."], "structure": {"cell": {"a": 6.576, "b": 7.091, "c": 6.249}, "sites": [["Li", "2a", 0, 0, 0], ["Ag", "2d", 0, 0, 0.5], ["Co", "4l", 0, 0.5, 0.2422], ["F", "4i", 0, 0.3161, 0], ["F", "4j", 0, 0.3303, 0.5], ["F", "8o", 0.2184, 0, 0.225]], "relaxed_in": "r²SCAN+U (U = 2.3 eV on Co)", "starting_structure": "a calculated one from the Alexandria database"}, "values": {"is_altermagnet": false, "largest_spin_moment_within_a_sphere_μB": 3.01}, "ground_state": {"method": "r²SCAN+U", "program": "dft", "energy_above_hull_meV_per_atom": 33, "magnetic_order": "antiferromagnetic"}, "notes_on_the_results": {"notes": ["In the calculated order, spins are parallel out to 3.22 Å, and opposed in all of the Co–Co pairs at 4.84 Å and in all at 5.70 Å. The real crystal's pattern can be another.", "It isn't an altermagnet, since a translation takes one spin's atoms to the other's, which makes the two spins' bands the same at every k-point. None of the orders that were searched is one."]}}